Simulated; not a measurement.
{"formula": "CaSn3(P2O7)2", "space_group": "P2_1/c", "property": "Mössbauer parameters", "of": {"nucleus": "119Sn"}, "method": {"name": "r²SCAN", "program": "dft", "known_error": "In our tests its isomer shifts missed 27 measured ones by 0.12 mm/s on average, and its splittings were typically a quarter off, and too large for tin(II)."}, "notes": ["The parameters are for atoms at rest. Velocities are for the γ ray of 23.87 keV. The splitting has the sign of eQVzz, for the excited level's tabulated quadrupole moment Q of −132 mb (Stone, IAEA, INDC(NDS)-0833, 2021). A site's number counts its element's sites in the structure's order.", "The isomer shift is against CaSnO₃ or SnO₂, from the density at the nucleus by a straight line that is fitted to the measured shifts of 27 sites. How well it ranks similar crystals hasn't been tested.", "Spin–orbit coupling is left out, which can move the gradients at and beside Sn. In our tests it moved some heavy elements' by next to nothing, and Bi's in Bi₂Se₃ by over half.", "Where the asymmetry is near 1, the signs and Vzz's axis say little.", "The remaining notes are on the crystal's structure and ground state.", "The gap in r²SCAN is typically 20 to 30% too narrow, by our tests."], "values": {"sites": {"Sn1": {"isomer_shift_mm_per_s": 4.21, "quadrupole_splitting_mm_per_s": 0.69, "Vzz_1e21_V_per_m2": -7.56, "asymmetry": 0.82, "Vzz_axis": "at 52° to its shortest bond (to O)"}, "Sn2": {"isomer_shift_mm_per_s": 3.1, "quadrupole_splitting_mm_per_s": 2.27, "Vzz_1e21_V_per_m2": -26.1, "asymmetry": 0.56, "Vzz_axis": "at 44° to its shortest bond (to O)"}}, "mean_isomer_shift_mm_per_s": 3.47}, "structure": {"cell": {"a": 8.81, "b": 7.165, "c": 10.234, "beta": 104.92}, "sites": [["Ca", "2a", 0, 0, 0], ["Sn", "2b", 0.5, 0, 0], ["Sn", "4e", 0.2909, 0.1288, 0.4654], ["P", "4e", 0.067, 0.0597, 0.6842], ["P", "4e", 0.3071, 0.7214, 0.1795], ["O", "4e", 0.1179, 0.0935, 0.8345], ["O", "4e", 0.1107, 0.5503, 0.8675], ["O", "4e", 0.1348, 0.2023, 0.6014], ["O", "4e", 0.1285, 0.6424, 0.156], ["O", "4e", 0.2782, 0.5914, 0.6072], ["O", "4e", 0.3878, 0.5806, 0.1062], ["O", "4e", 0.3869, 0.7273, 0.3281]], "relaxed_in": "r²SCAN", "starting_structure": "a calculated one from the Alexandria database"}, "ground_state": {"method": "r²SCAN", "program": "dft", "energy_above_hull_meV_per_atom": 67, "magnetic_order": "none"}, "notes_on_the_results": {"notes": ["By Löwdin's projections, Sn1's valence shell holds 1.85 s and 1.20 p electrons, of which the p orbital along the axis of Vzz holds 0.51 electrons, and the two across it 0.34 each on average; Sn2's valence shell holds 1.60 s and 1.29 p electrons, of which the p orbital along the axis of Vzz holds 0.61 electrons, and the two across it 0.34 each on average. These counts move charge from anions to cations, so they compare only between sites with like neighbours, and to about 0.03 electron. In our tests such counts followed large changes of a gradient, but not always those of about 10%. In a few test crystals an s electron was worth about +3.6 mm/s of shift, and a p electron −0.4."]}, "run_times": {"this_property": ["r²SCAN single point with electric field gradients (44 atoms, 60 k-points): 19 s on 16 vCPUs (AMD EPYC).", "r²SCAN single point (44 atoms, 60 k-points): 29 s on 16 vCPUs (AMD EPYC).", "Together these used 13 vCPU-minutes."]}}